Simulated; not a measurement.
{"material": "amorphous Si₂N₂O", "defect": "Ag in place of Si", "method": "These results are calculated by density functional theory, in the hybrid HSE06 unless a key names another functional. The film is modelled by 6 periodic cells, with no surface, which were chosen from 32 for a low energy, a wide gap and few dangling bonds. First the learned potential PET-MAD-S 1.6 quenched 1 from the melt at about 60 K/ps, with springs to keep hot anions from pairing; learned NEP potentials quenched 5 from the melt at about 4 K/ps and a chosen density, with springs against gas molecules, and the learned PET-MAD-S 1.6 annealed those. r²SCAN then aged each by keeping whichever of over 100 local disturbances lowered it, and r²SCAN+rVV10 relaxed it to zero stress. Plain r²SCAN then relaxed its atoms once more. Each site is a random Si atom of a cell. The film only relaxes about the defect, and isn't melted or annealed with it, so an impurity that was there during growth may be bonded otherwise. Our plane-wave PAW DFT code relaxed each charge at fixed volume and spin, first in r²SCAN (500 eV) from distorted starts and from the neighbouring charges' structures, and then in HSE06 (450 eV) from the best of those, at the k-point (¼, ¼, ¼), with Γ too for the band edges. Spin–orbit coupling and zero-point motion are left out. Charged cells have Kumagai and Oba's correction, and vertical levels that of Gake et al., both in our own code, with the film's dielectric constants from perturbation theory in r²SCAN, at Γ in one to three of its cells. A carrier that is trapped away from the defect gets a point charge of its own, even in a neutral cell. Where such a neutral has one pair and no spin, the defect's point charge is shifted by the dipole of the ions' moves. With a distant carrier the correction is rough, and can be off by more than the error stated below.", "known_error": "In our tests, mostly on vacancies, H and main-group guests in oxides and nitrides, a site's thermodynamic level in HSE06 moved by 0.05 eV in VASP at the same structures (root mean square), by 0.2 in a cell four times as large, and by 0.2 with 60% more starts, which moved a mean of six sites by 0.1. Most hardly moved, and a few by 1 eV or more. Those starts moved HSE06's vertical levels by 0.4 eV, and formation energies in both HSE06 and r²SCAN by 0.2, apart from two sites in Si₃N₄. Where we compared them, HSE06's gaps of such cells lay from about 1.5 eV under measured ones (SiO₂ and AlN) to about 1 over (Nb₂O₅), so whether a level near an edge is in a real film's gap isn't settled.", "check_against_measurements": "We found no measured level of an identified defect in an amorphous nitride. In HSE06, eleven vertical levels in amorphous oxides were 0.9 eV from measured absorption, photoemission and detrapping energies (root mean square), which misses our bar of 0.6, though an absorption also has the attraction that these leave out. The error in a change was 1.2 eV, against 2.1 for predicting none. HSE06's thermodynamic levels in two silicate glasses failed against redox potentials in melts: under 80% of pairs were in order, and changes were worse than predicting none. A melt compensates each charge and these cells don't, and the errors follow the defect's charge, by about 1 eV for each unit.", "definitions": "A level is the Fermi level at which two relaxed charges are equal in energy, whatever barrier lies between them. A vertical level keeps the atoms of its first charge, and has no attraction between electron and hole. Each method's edges are its own highest filled and lowest empty levels of the same cell with nothing added. They can be tail states, and they and the film's own traps can lie on the miscoordinated atoms that a fast quench leaves. U is the level at which a charge gains an electron less that at which it loses one. It is given only at sites where every carrier is on or beside the defect, and the spin on the Ag changes in both steps with no bond between anions made or broken, so its mean needn't be the difference of the mean levels. A carrier counts as spread if under about half of it lies in a sphere of 15 atoms' volume. So small a cell can't hold a shallow, hydrogen-like state. A state with no unpaired electron is spin-restricted. Some vertical levels' final states were also tried with two unpaired electrons, of parallel or opposed spins, and the lowest that is on or beside the defect counts. Each method has its own state of each charge, which is the lowest that it found before any correction, except that one with a spread carrier has to be 0.7 eV lower to count, and one with a carrier trapped elsewhere 0.5 eV. Charges that weren't tried can be lower, as the film itself can trap further carriers. A bond is any contact within 0.45 Å of the covalent radii's sum that no third atom bridges at over 80°. But two cations, or two anions, that have two N or O neighbours in common count as bonded only if they share a filled orbital near the gap. Formation energies have the Fermi level at the method's own valence edge, and exchange atoms with fcc Ag and Si. They leave out what the glass itself gained, where undoing the defect shows a gain. If the Ag held all the change, its formal valence would be the charge plus 4. An atom's spin or share is that in its Voronoi cell. Where a state lists contacts between the film's cations, two that have an N or O neighbour in common appear only if they share a filled orbital near the gap. A real bond can be missing from that list.", "charges_tried": ["0", "−1", "−2"], "charges_left_out_as_too_large_for_the_cell": ["−3"], "site": "6 of 6", "place_angstrom": [3.24, 10.12, 6.94], "bonds_of_the_Si_that_was_there_in_r2scan": "O at 1.62, N at 1.70, N at 1.73, N at 1.73 Å", "the_host_cells_atoms_by_number_of_bonds_in_r2scan": {"N": {"3": 44}, "O": {"2": 20, "3": 2}, "Si": {"4": 42, "5": 2}}, "structure_before_relaxing_made_from_the_r2scan_host": {"lattice_angstrom": [[10.602, 0.083, -0.054], [0.084, 11.062, -0.032], [-0.054, -0.032, 10.816]], "positions_angstrom": {"N1": [1.18, 4.73, 6.43], "N2": [1.58, 5.72, 3.87], "N3": [7.95, 3.45, 2.6], "N4": [6.39, 2.63, 0.89], "N5": [0.71, 10.54, 4.69], "N6": [7.68, 6.04, 6.36], "N7": [5.09, 1.87, 3.32], "N8": [0.5, 0.35, 10.41], "N9": [1.75, 10.67, 7.6], "N10": [3.73, 3.99, 5.15], "N11": [10.57, 3.55, 3.62], "N12": [10.17, 7.51, 6.52], "N13": [0.47, 1.92, 6.33], "N14": [1.13, 6.64, 10.46], "N15": [5.77, 1.3, 9.47], "N16": [9.42, 2.08, 1.14], "N17": [5.32, 9.5, 9.59], "N18": [10.58, 5.58, 1.64], "N19": [3.13, 9.51, 5.32], "N20": [6.38, 7.42, 2.72], "N21": [7.07, 0.59, 7.64], "N22": [2.62, 10.17, 10.61], "N23": [6.09, 7.38, 8.45], "N24": [8.04, 8.15, 4.47], "N25": [5.72, 9.97, 3.44], "N26": [0.22, 8.9, 9.09], "N27": [7.38, 8.5, 0.16], "N28": [8.34, 10.9, 10.56], "N29": [8.08, 9.09, 7.98], "N30": [3.73, 8.57, 7.42], "N31": [8.54, 4.3, 10.58], "N32": [3.04, 10.73, 2.77], "N33": [9.77, 10.49, 6.89], "N34": [2.86, 6.34, 1.61], "N35": [1.71, 4.02, 0.22], "N36": [4.87, 0.29, 1.04], "N37": [4.46, 8.61, 1.33], "N38": [9.27, 6.07, 4.09], "N39": [8.59, 10.11, 2.65], "N40": [3.58, 7.42, 9.87], "N41": [3.68, 2.65, 10.72], "N42": [8.71, 1.93, 9.42], "N43": [9.44, 1.37, 3.97], "N44": [8.12, 6.32, 1.61], "O45": [0.46, 10.69, 2.09], "O46": [4.87, 2.58, 7.28], "O47": [5.35, 7.4, 5.78], "O48": [2.03, 2.79, 8.4], "O49": [5.41, 4.29, 3.02], "O50": [7.57, 10.56, 5.29], "O51": [3.0, 5.02, 9.05], "O52": [4.33, 0.14, 7.2], "O53": [5.16, 5.25, 7.16], "O54": [7.67, 3.92, 7.96], "O55": [6.46, 3.69, 5.6], "O56": [5.51, 6.3, 0.45], "O57": [1.63, 7.01, 8.02], "O58": [2.65, 6.65, 5.86], "O59": [9.03, 3.58, 5.77], "O60": [1.61, 8.43, 3.27], "O61": [1.81, 1.58, 1.53], "O62": [2.93, 3.52, 2.62], "O63": [3.9, 7.56, 3.81], "O64": [10.26, 3.92, 8.35], "O65": [10.0, 8.79, 0.72], "O66": [9.3, 6.73, 10.06], "Si67": [0.99, 6.46, 6.71], "Si68": [0.83, 3.27, 7.41], "Si69": [1.46, 5.56, 0.87], "Si70": [4.6, 0.22, 2.77], "Si71": [0.49, 0.11, 6.39], "Si72": [4.19, 3.35, 3.59], "Si73": [10.58, 5.25, 3.33], "Si74": [7.97, 6.9, 3.22], "Si75": [5.02, 3.87, 6.34], "Si76": [5.09, 8.48, 2.91], "Si77": [1.33, 10.3, 9.33], "Si78": [4.08, 7.1, 0.64], "Si79": [2.56, 2.9, 1.18], "Si80": [10.09, 2.6, 5.0], "Si81": [8.82, 3.58, 9.04], "Si82": [7.42, 0.81, 9.34], "Si83": [8.55, 9.61, 0.88], "Si84": [2.66, 3.58, 9.68], "Si85": [7.76, 4.31, 6.38], "Si86": [2.15, 9.88, 3.95], "Si87": [10.47, 7.86, 10.28], "Si88": [4.6, 8.18, 8.77], "Si89": [8.03, 3.11, 0.84], "Si90": [9.8, 8.94, 7.67], "Si91": [5.43, 1.14, 7.81], "Si92": [4.38, 9.95, 0.17], "Si93": [2.38, 5.04, 5.22], "Si94": [8.05, 10.49, 6.83], "Si95": [1.72, 11.09, 1.07], "Si96": [9.41, 2.57, 2.75], "Si97": [3.81, 7.97, 5.78], "Si98": [6.9, 8.67, 9.28], "Si99": [6.31, 2.99, 2.57], "Si100": [2.34, 6.48, 9.31], "Si101": [8.84, 7.02, 5.48], "Si102": [10.1, 10.91, 3.35], "Si103": [6.14, 6.57, 6.96], "Si104": [2.43, 7.05, 3.11], "Si105": [5.16, 1.74, 0.12], "Si106": [7.42, 9.69, 3.92], "Si107": [9.22, 5.72, 0.52], "Si108": [6.75, 7.16, 1.07], "Si109": [9.57, 1.02, 10.62], "Ag110": [3.24, 10.12, 6.94]}}, "gap_in_hse06_ev": 4.62, "gap_in_r2scan_ev": 3.67, "levels": [{"charges": "0/−1", "above_valence_edge_in_hse06_ev": 1.62, "below_conduction_edge_in_hse06_ev": 3.0, "above_valence_edge_in_r2scan_ev": 0.76}, {"charges": "−1/−2", "above_valence_edge_in_hse06_ev": 1.5, "below_conduction_edge_in_hse06_ev": 3.12, "above_valence_edge_in_r2scan_ev": 1.03, "notes_on_hse06": ["Here the spin changes on the atoms beside the Ag, and hardly on the Ag itself."]}, {"charges": "0/−2", "above_valence_edge_in_hse06_ev": 1.56, "below_conduction_edge_in_hse06_ev": 3.06, "above_valence_edge_in_r2scan_ev": 0.9}], "vertical_levels": [{"from_charge": "0", "to_charge": "−1", "above_valence_edge_in_hse06_ev": 3.04, "below_conduction_edge_in_hse06_ev": 1.58}, {"from_charge": "−1", "to_charge": "0", "above_valence_edge_in_hse06_ev": 0.34, "below_conduction_edge_in_hse06_ev": 4.28}, {"from_charge": "−1", "to_charge": "−2", "above_valence_edge_in_hse06_ev": 3.15, "below_conduction_edge_in_hse06_ev": 1.47}], "states_in_hse06": [{"charge": "0", "unpaired_electrons": 1, "carriers": "on or beside the defect", "lowest_of_the_charges_tried_at_fermi_levels": "below 1.56 eV", "formation_energy_in_r2scan_ev": 9.95, "bonds_of_the_added_Ag": "N at 2.06, O at 2.09, Si at 2.32 Å", "new_bonds_between_anions": ["N9–N19 at 1.34 Å"], "atoms_with_most_spin": [{"atom": "N9", "spin": 0.5, "from_the_added_atom_angstrom": 2.1, "bonds": "N at 1.34, Si at 1.78, Ag at 2.06 Å"}, {"atom": "N19", "spin": 0.38, "from_the_added_atom_angstrom": 2.9, "bonds": "N at 1.34, Si at 1.81, Si at 1.85 Å"}], "other_minima": [{"uncorrected_energy_over_this_in_hse06_ev": 0.12, "unpaired_electrons": 1, "carriers": "some trapped elsewhere in the film"}, {"uncorrected_energy_over_this_in_hse06_ev": 0.67, "unpaired_electrons": 1}, {"uncorrected_energy_over_this_in_hse06_ev": 0.78, "unpaired_electrons": 3}, {"uncorrected_energy_over_this_in_hse06_ev": 0.9, "unpaired_electrons": 3}], "unpaired_electrons_tried_in_either_method": [1, 3], "starts": {"HSE06": 8, "r²SCAN": 25}, "largest_force_ev_per_angstrom": 0.039, "relaxed_positions_of_atoms_that_moved_over_0.15_angstrom": {"N1": [1.06, 4.53, 6.33], "N5": [0.55, 10.46, 4.44], "N6": [7.56, 6.1, 6.27], "N9": [2.0, 10.18, 6.53], "N14": [1.33, 6.84, 10.58], "N19": [2.57, 9.32, 5.67], "N21": [7.26, 0.73, 7.63], "N22": [2.54, 10.09, 10.8], "N30": [3.21, 7.88, 7.95], "N32": [3.19, 10.68, 3.17], "N34": [2.95, 6.21, 1.76], "N37": [4.51, 8.54, 1.45], "N40": [3.71, 7.2, 10.13], "N42": [8.56, 2.06, 9.6], "N44": [8.23, 6.48, 1.63], "O45": [0.39, 10.78, 1.94], "O47": [5.06, 7.6, 6.05], "O50": [7.72, 10.61, 5.29], "O52": [4.68, 0.0, 7.05], "O56": [5.64, 6.2, 0.62], "O57": [1.07, 6.32, 8.3], "O58": [2.44, 6.52, 6.03], "O64": [10.26, 3.72, 8.34], "Si67": [0.82, 6.23, 6.78], "Si71": [0.46, 0.01, 6.05], "Si76": [5.09, 8.47, 3.07], "Si77": [1.28, 10.09, 9.55], "Si78": [4.19, 6.95, 0.85], "Si88": [4.55, 8.0, 8.97], "Si92": [4.37, 9.85, 0.32], "Si95": [1.57, 11.22, 0.92], "Si97": [3.47, 7.89, 6.29], "Si100": [2.44, 6.62, 9.17], "Si102": [10.01, 10.97, 3.18], "Ag110": [3.1, 10.63, 8.21]}}, {"charge": "−1", "unpaired_electrons": 2, "carriers": "on or beside the defect", "formation_energy_in_r2scan_ev": 10.72, "correction_included_in_hse06_ev": 0.12, "bonds_of_the_added_Ag": "N at 1.97, O at 1.98, N at 2.19, N at 2.41 Å", "atoms_with_most_spin": [{"atom": "N19", "spin": 0.65, "from_the_added_atom_angstrom": 2.4, "bonds": "Si at 1.68, Si at 1.72, Ag at 2.41 Å"}, {"atom": "Ag110", "spin": 0.51}, {"atom": "N30", "spin": 0.36, "from_the_added_atom_angstrom": 2.2, "bonds": "Si at 1.65, Si at 1.67, Ag at 2.19 Å"}, {"atom": "N9", "spin": 0.16, "from_the_added_atom_angstrom": 2.0, "bonds": "Si at 1.70, Si at 1.72, Ag at 1.97 Å"}], "other_minima": [{"uncorrected_energy_over_this_in_hse06_ev": -0.42, "unpaired_electrons": 2, "carriers": "some trapped elsewhere in the film"}, {"uncorrected_energy_over_this_in_hse06_ev": 0.13, "unpaired_electrons": 0}, {"uncorrected_energy_over_this_in_hse06_ev": 0.26, "unpaired_electrons": 0}], "unpaired_electrons_tried_in_either_method": [0, 2], "starts": {"HSE06": 5, "r²SCAN": 23}, "largest_force_ev_per_angstrom": 0.013, "relaxed_positions_of_atoms_that_moved_over_0.15_angstrom": {"N9": [1.54, 10.81, 7.74], "N19": [3.25, 9.39, 5.09], "N21": [7.46, 0.86, 7.63], "N30": [3.54, 8.54, 7.45], "N42": [8.68, 2.06, 9.66], "O52": [5.24, -0.04, 6.78], "Si91": [5.75, 1.17, 7.67], "Ag110": [3.4, 10.7, 7.11]}}, {"charge": "−2", "unpaired_electrons": 1, "carriers": "on or beside the defect", "lowest_of_the_charges_tried_at_fermi_levels": "above 1.56 eV", "formation_energy_in_r2scan_ev": 11.75, "correction_included_in_hse06_ev": 0.65, "bonds_of_the_added_Ag": "N at 1.97, O at 1.98, N at 2.17 Å", "atoms_with_most_spin": [{"atom": "Ag110", "spin": 0.39}, {"atom": "N19", "spin": 0.32, "from_the_added_atom_angstrom": 2.2, "bonds": "Si at 1.64, Si at 1.71, Ag at 2.17 Å"}, {"atom": "N9", "spin": 0.14, "from_the_added_atom_angstrom": 2.0, "bonds": "Si at 1.69, Si at 1.70, Ag at 1.97 Å"}], "unpaired_electrons_tried_in_either_method": [1], "starts": {"HSE06": 1, "r²SCAN": 22}, "largest_force_ev_per_angstrom": 0.019, "relaxed_positions_of_atoms_that_moved_over_0.15_angstrom": {"N1": [1.0, 4.53, 6.31], "N9": [1.54, 10.81, 7.67], "N14": [1.31, 6.86, 10.56], "N15": [5.77, 1.14, 9.4], "N19": [2.91, 9.18, 5.55], "N21": [7.44, 0.84, 7.66], "N30": [3.2, 7.82, 7.95], "N32": [3.22, 10.7, 3.15], "N33": [9.75, 10.35, 6.8], "N34": [2.92, 6.22, 1.74], "N40": [3.7, 7.21, 10.14], "N42": [8.51, 2.12, 9.72], "N44": [8.22, 6.49, 1.63], "O47": [5.06, 7.42, 6.05], "O52": [5.26, -0.12, 6.77], "O56": [5.63, 6.23, 0.65], "O57": [1.07, 6.28, 8.31], "O58": [2.43, 6.46, 6.04], "O61": [1.96, 1.51, 1.41], "O64": [10.22, 3.75, 8.37], "Si67": [0.8, 6.23, 6.79], "Si78": [4.17, 6.99, 0.85], "Si86": [2.22, 9.78, 4.11], "Si88": [4.53, 7.99, 8.96], "Si89": [8.06, 3.04, 0.71], "Si91": [5.71, 1.1, 7.66], "Si95": [1.55, 11.15, 0.84], "Si97": [3.48, 7.84, 6.3], "Si100": [2.44, 6.64, 9.16], "Ag110": [3.39, 10.73, 7.0]}}]}